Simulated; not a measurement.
{"formula": "Cu2FeO4", "space_group": "I4_1/amd", "property": "orbital make-up of the electronic states", "method": {"name": "r²SCAN+U (U = 3 eV on Cu and 2.5 eV on Fe), with Löwdin's projections of the states", "program": "our DFT code", "known_error": "In our tests on eleven compounds of Cr to Ni, VASP's U, which acts on other orbitals than our DFT code's, gave the d states 1 to 9 points more of the valence edge, in one made the lowest empty state another band's, and moved the d states' centre up by up to 0.4 eV and the anion's p down by up to 0.6 in the five where those were compared, while another choice of orbitals often changes a share by 10 to 60% of itself."}, "notes": ["Our DFT code projects the states on free atoms' orbitals, made orthogonal by Löwdin's method, and our own script averages over energy, so counts and shares are approximate.", "A shell's centre is the mean energy of the middle 80% of its filled states, over all its element's atoms, and its marks are the means around their 10% and 90% points. Its count includes its share of the bonds, so a formally empty shell has one too.", "What a shell has below the lowest energy that is counted, as in the 2s bands of N, O and F, is left out, so its count can be short.", "Energies are from the Fermi level, and states are counted down to −12 eV. A shell may have gaps between its marks, so its centre is a mean and needn't be a level. Weight in a distant band can pull a mark far out, and the centre too.", "The U lowers the filled states of the shell that it acts on and raises the empty ones, so these figures depend on its size.", "Densities of states are of both spins, and are converged to about 5%, except beside narrow peaks and in dips. Those at the Fermi level are averaged over about 0.1 eV, so beside a steep edge they take in its tail.", "The rest of the states lies in shells that aren't named, such as most elements' outer s, or in no orbital, as between the atoms. Most metals' empty p shells aren't projected on, so their neighbours' counts and shares take in part of that weight.", "The remaining notes are on the crystal's structure and ground state.", "r²SCAN+U can choose the wrong magnetic order, or give one to a crystal that really has none."], "caution": "The crystal's structure or ground state is in some doubt; see the notes after the results.", "structure": {"origin_choice": 2, "cell": {"a": 5.53, "c": 10.047}, "sites": [["Cu", "8c", 0, 0, 0], ["Fe", "4b", 0, 0.25, 0.375], ["O", "16h", 0, 0.0185, 0.742]], "relaxed_in": "r²SCAN+U (U = 3 eV on Cu and 2.5 eV on Fe)", "starting_structure": "a calculated one from the Alexandria database"}, "values": {"filled_shells": {"Cu 3d": {"electrons_per_atom": 9.1, "centre_eV": -3.71, "lower_mark_eV": -5.9, "upper_mark_eV": -1.5}, "Fe 3d": {"electrons_per_atom": 5.7, "centre_eV": -5.52, "lower_mark_eV": -7.1, "upper_mark_eV": -1.7}, "O 2p": {"electrons_per_atom": 5.1, "centre_eV": -3.25, "lower_mark_eV": -6.3, "upper_mark_eV": -0.8}}, "states_at_the_fermi_level_per_eV_per_atom": 0.36, "mean_states_per_eV_per_atom_in_ranges_from_the_fermi_level": {"−1.5 to 0 eV": 0.67, "−0.3 to 0 eV": 0.46, "0 to 0.3 eV": 0.25, "0 to 1.5 eV": 0.1}, "shares_at_the_fermi_level_percent": {"O 2p": 58, "Cu 3d": 28, "Fe 3d": 10, "the rest": 4}, "states_at_the_fermi_level_per_eV_per_atom_of_its_element": {"Cu 3d": 0.35, "Fe 3d": 0.24, "O 2p": 0.37}}, "ground_state": {"method": "r²SCAN+U", "program": "our DFT code", "energy_above_hull_meV_per_atom": 100, "magnetic_order": "ferrimagnetic"}, "notes_on_the_results": {"notes": ["Within 1.5 eV of the Fermi level the density of states, per eV and atom and averaged over about 0.1 eV, is highest (1.13) at −1.00 eV. Unaveraged, it is under 0.002, as in a gap or a very light band, from about +1.18 to +1.38 eV.", "The remaining notes are on the crystal's structure and ground state.", "The electrons with a U may settle in several states, and this is the lowest that a search found in this cell.", "The crystal comes out as a metal with its U, which suits insulators: a U favours moments, and an order of charges or orbitals that would open a gap can be missed."]}, "run_times": {"this_property": ["Our DFT code, r²SCAN+U single point with density of states (14 atoms, 8×8×8 k-mesh, 14×14×14 k-mesh for the density of states, spin-polarised): 57 s on 16 vCPUs (AMD EPYC)."]}}